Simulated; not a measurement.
{"formula": "CrHfTe4", "space_group": "P2/m", "property": "magnetic ground state among collinear orders", "method": {"name": "r²SCAN+rVV10", "program": "dft", "known_error": "On metals of V to Ni other than oxides and halides in our tests, it told rightly whether a magnet has a net moment or is an antiferromagnet in 82 of 96, made strong magnets' net moments 14% too large on average, and gave moments to 13 of 22 that have no magnetic order. Its competing phases and elements may have used any of our builds. Put on one zero, their energies agreed within 0.13 meV per atom in nine of ten, but about one magnetic run in fifty ended in another state."}, "notes": ["The moments are spins alone, and a site's is that within a sphere whose radius is about 0.4 of its atom's shortest bond.", "A label such as Te1 counts that element's sites, in the structure's order.", "The values with spin–orbit coupling rest on a further run, with no atom moved and the spins started along c. All the others leave it out.", "The polarisation is averaged over about 0.1 eV.", "Moments that are too large can reverse the polarisation's sign, as they do in iron.", "In our tests, without rVV10, r²SCAN made most magnetic metals' net moments too large, a few by over half. A weak moment can be several times too large, and even a large one may not be real."], "caution": "Some of these results are doubtful; see the notes after them.", "structure": {"cell": {"a": 6.657, "b": 3.909, "c": 6.564, "beta": 90.5}, "sites": [["Cr", "1a", 0, 0, 0], ["Hf", "1e", 0.5, 0.5, 0], ["Te", "2m", 0.3222, 0, 0.7358], ["Te", "2n", 0.1532, 0.5, 0.2487]], "relaxed_in": "r²SCAN+rVV10", "starting_structure": "a calculated one, made by putting other elements into a structure from the Materials Project or the Crystallography Open Database and relaxing it with the learned potential PET-OMat"}, "values": {"magnetic_order": "ferromagnetic", "kind_of_order_is_decided_in_this_method": false, "net_moment_μB_per_formula_unit": 2.64, "magnetisation_T": 0.18, "site_moments_μB": {"Cr": 3.03, "Te1": -0.08, "Te2": -0.12}, "spin_polarisation_at_fermi_level_percent": 36, "with_spin_orbit": {"sizes_of_spin_moments_μB": {"Cr": 3.05}, "net_spin_moment_μB_per_formula_unit": 2.79}, "without_it_on_the_same_k_points": {"sizes_of_spin_moments_μB": {"Cr": 3.03}, "net_spin_moment_μB_per_formula_unit": 2.68}, "list_of_orders": [{"order": "parallel spins", "energy_meV_per_magnetic_atom": 0}, {"order": "spins opposed in none of the Cr–Cr pairs at 3.91 Å, all at 6.58 Å and none at 6.64 Å", "energy_meV_per_magnetic_atom": 4.7}, {"order": "spins opposed in none of the Cr–Cr pairs at 3.91 Å, all at 6.58 Å and all at 6.64 Å", "energy_meV_per_magnetic_atom": 5.2}, {"order": "spins opposed in none of the Cr–Cr pairs at 3.91 Å, none at 6.58 Å and all at 6.64 Å", "energy_meV_per_magnetic_atom": 6.6}, {"order": "spins opposed in all of the Cr–Cr pairs at 3.91 Å, all at 6.58 Å and none at 6.64 Å", "energy_meV_per_magnetic_atom": 38}]}, "ground_state": {"method": "r²SCAN+rVV10", "program": "dft", "energy_above_hull_meV_per_atom": 31}, "notes_on_the_results": {"notes": ["By their coarse meshes of k-points, the list's energies can be several meV off.", "The magnetic order is undecided, since the lowest states are too close to rank with confidence. One of them has opposed spins and no net moment, and the values are for another.", "This is the lowest state found from 13 collinear starts. The list's distances and energies, per Cr, are from rougher runs with fewer k-points, on the structure relaxed from parallel spins. With the two compared states relaxed and with the full k-points, the best other state lies 1.0 meV per Cr higher. The list leaves out further states, from +12.6 up."]}}